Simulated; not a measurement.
{"material": "amorphous SiO₂/largely crystalline HfO₂ with an oxide layer of 50% In and 50% Sc", "family": "dipole layers between amorphous silica and largely crystalline hafnia", "design": {"dopant": "In", "codopant": "Sc", "share": 50}, "added_cations_1e14_per_cm2": {"In": 3.63, "Sc": 3.63}, "method": "Learned potentials made this structure. NEP89 quenched the two films, and PET-MAD relaxed them, and then, with every mass set to 25 u, melted the middle of the stack at 5000 K, held it at 3200 K for 4.5 ps, cooled it to 1400 K in 9 ps and then to 100 K, and relaxed it. r²SCAN at 500 eV (PAW, Γ point, dipole correction) then relaxed it for up to 12 steps, towards 0.12 eV/Å. Atoms tagged 0 stayed where the potentials put them, and those tagged 2 moved as one body. The undoped stacks' and crystalline oxides' values were calculated beforehand in the DFT code, with the same PAW files. A threshold shift is the vacuum step of a blank, which is the same stack with a layer of HfO₂, less this stack's.", "check_against_measurements": "This method missed its check: for six elements, differences between mean shifts were 0.32 V off, where 0.25 was allowed and predicting no change gives 0.44. That supports a large change's direction, and not its size. The other quantities are unchecked. No measured shift was compared for In. Measured with Sc alone, in other stacks: −0.05 V for a whole film of its oxide, with fixed charge taken out (Adachi et al., ECS Transactions 11(4), 157, 2007).", "limits": "There is no silicon channel, gate metal or fixed charge, and the layer was put at the interface by hand. The potentials have no explicit long-range electrostatics. PET-MAD's energies favour large dipoles more than r²SCAN's do, so it probably exaggerates differences between layers. The slab's free faces can set its gap. The melt's height is fixed by an assumed volume for each oxide, which the added thickness mostly repeats.", "note": "This is one small glass. Its step scatters from glass to glass by 0.6 to 1.2 V, depending on the layer, so only the mean of many is a prediction. A state's shares are as the DFT code divides it among the atoms, and another division would give other shares.", "zero_of_the_shifts": "The blank only adds HfO₂ to HfO₂, which should shift nothing, yet its vacuum step lies 0.26 ± 0.05 V from that of the stack with no layer, for an unknown cause. So the zero of these shifts is unsure by about that much, and those from the blank were mostly more negative than the measured ones. This layer's mean shift is negative from the blank and positive from the stack with no layer, so the calculation doesn't show which way it moves a threshold.", "threshold_shift_of_all_cells_V": {"mean": -0.08, "standard_error": 0.066, "cells": 127, "mean_from_the_stack_with_no_layer": 0.192}, "r2SCAN": {"vacuum_step_hafnia_less_silica_eV": -1.786, "slab_gap_eV": 3.666, "highest_filled_state_shares": {"O": 0.9, "Si": 0.01, "Hf": 0.05, "In": 0.0, "Sc": 0.05}, "lowest_empty_state_shares": {"O": 0.56, "Si": 0.02, "Hf": 0.15, "In": 0.23, "Sc": 0.04}, "threshold_shift_V": 0.193, "largest_force_left_eV_per_angstrom": 0.095, "dopants": {"In": {"effective_coordination_number": 4.94, "oxygen_bond_angstrom": 2.134, "share_of_its_oxygens_on_Si": 0.17, "share_of_its_oxygens_on_Hf": 0.83}, "Sc": {"effective_coordination_number": 5.1, "oxygen_bond_angstrom": 2.084, "share_of_its_oxygens_on_Si": 0.26, "share_of_its_oxygens_on_Hf": 0.74}}, "Si_O_Si_bridges": 42, "oxygens_on_one_Si": 12, "O_O_bonds": 0}, "structure_from_the_learned_potentials": {"cell_angstrom": [10.5, 10.5, 29.0], "elements": "O O O Si O Si O Si O O O Si Si O Si O Si O O Si O O O Si Si O O O Si Si O Si O Si O Si O Si O Si O O Si O Si O O O O Si O O O O O O O O O O Si O Si O Si O O O O O Si O O O O O Hf O Hf Hf Hf Hf O O O O Hf O O Hf O O Hf O O Hf O O Hf O O O Hf O O O O Hf O Hf Hf O O O Hf O Hf O Hf O Hf O O Hf O O O O O O O O O O Hf Hf O Hf O Hf O O Hf O In O In O O O Sc O O Sc Sc In O O O O In O Sc O", "tags": "00010110010111000001011011011100011010101001101101001010110000110101000111112111221121212222221222112111212122122211121211122221211211212212211211111111111111111111", "positions_angstrom": [[5.747, 2.725, 7.715], [1.735, 3.892, 5.746], [0.318, 4.396, 7.893], [6.077, 3.336, 9.221], [6.294, 5.914, 7.575], [3.506, 3.563, 10.647], [2.106, 3.812, 9.829], [0.259, 4.372, 6.265], [9.318, 0.576, 5.484], [0.343, 8.238, 17.794], [5.131, 6.697, 5.479], [0.855, 8.89, 12.054], [0.93, 4.817, 9.33], [8.408, 5.403, 12.252], [8.843, 1.992, 6.145], [10.344, 5.91, 5.862], [7.461, 5.685, 8.677], [9.013, 8.357, 6.124], [1.593, 8.544, 7.848], [5.992, 9.122, 11.33], [6.5, 4.325, 5.524], [5.536, 8.58, 9.889], [2.234, 8.273, 12.609], [5.953, 2.95, 6.126], [1.584, 7.935, 9.362], [4.987, 9.074, 12.588], [3.918, 0.04, 8.711], [10.226, 4.8, 10.428], [0.345, 8.951, 16.296], [4.212, 8.929, 9.039], [9.634, 3.344, 5.655], [9.035, 6.769, 6.326], [1.346, 0.962, 8.517], [9.724, 4.375, 11.895], [3.971, 2.006, 10.899], [6.416, 5.857, 5.945], [0.553, 8.517, 10.456], [2.049, 9.017, 6.366], [6.452, 2.509, 10.559], [10.226, 0.905, 8.548], [7.203, 6.348, 10.1], [4.352, 7.884, 7.818], [3.193, 3.701, 6.474], [1.481, 6.33, 9.235], [7.133, 6.421, 11.706], [0.735, 9.336, 5.508], [3.023, 8.366, 9.968], [5.707, 6.267, 12.392], [9.304, 1.963, 7.714], [5.479, 1.56, 11.475], [8.743, 6.346, 7.899], [9.842, 10.011, 7.821], [2.008, 3.729, 15.938], [4.4, 3.028, 5.561], [0.546, 0.033, 12.154], [3.531, 5.275, 6.955], [4.735, 4.178, 9.718], [3.205, 4.209, 12.119], [7.236, 1.981, 5.81], [2.794, 10.474, 6.473], [9.833, 9.723, 6.221], [7.792, 6.409, 5.371], [9.809, 1.089, 11.716], [8.549, 0.522, 12.528], [3.943, 6.858, 6.581], [9.763, 1.019, 10.089], [7.516, 4.09, 8.994], [10.131, 8.105, 12.878], [2.828, 7.73, 5.768], [3.059, 2.506, 7.596], [2.815, 0.906, 7.826], [6.19, 0.167, 11.011], [7.887, 0.209, 18.141], [3.596, 10.445, 15.422], [9.759, 2.756, 12.027], [5.776, 5.806, 16.372], [0.474, 5.608, 23.199], [0.466, 2.594, 17.668], [2.138, 4.116, 17.895], [9.966, 6.393, 14.438], [2.225, 8.273, 22.094], [7.473, 5.609, 23.199], [9.37, 1.744, 15.526], [9.178, 7.771, 19.906], [7.474, 6.861, 21.615], [5.828, 0.784, 16.217], [9.223, 8.272, 22.097], [5.828, 2.974, 19.989], [7.471, 4.137, 21.811], [5.72, 3.021, 22.101], [0.472, 9.388, 21.811], [9.222, 4.461, 23.626], [7.474, 0.357, 23.205], [7.471, 1.61, 21.623], [1.113, 10.339, 16.106], [0.473, 0.356, 23.205], [5.728, 9.71, 23.626], [2.223, 4.459, 23.628], [2.123, 4.142, 13.78], [7.416, 7.912, 17.693], [7.476, 9.39, 21.808], [4.226, 8.37, 17.604], [7.821, 0.671, 16.189], [9.19, 2.565, 19.88], [5.718, 1.653, 23.577], [4.936, 7.92, 14.924], [2.221, 6.901, 23.566], [0.438, 1.643, 19.495], [5.723, 6.904, 23.569], [3.972, 5.609, 23.197], [0.824, 1.774, 15.689], [3.97, 4.136, 21.809], [9.221, 9.708, 23.629], [9.224, 1.651, 23.577], [4.249, 10.365, 17.24], [5.731, 8.228, 20.029], [6.71, 7.507, 15.849], [2.22, 1.649, 23.58], [9.039, 9.072, 18.384], [5.72, 4.463, 23.623], [4.022, 1.976, 19.495], [2.139, 2.905, 19.893], [9.669, 5.123, 15.832], [2.221, 3.018, 22.104], [0.473, 6.86, 21.614], [3.973, 6.861, 21.613], [2.225, 9.707, 23.624], [4.069, 3.39, 18.032], [9.225, 6.902, 23.571], [5.368, 5.788, 19.298], [2.243, 7.909, 19.996], [0.473, 1.609, 21.622], [0.485, 5.103, 18.665], [1.46, 2.296, 13.915], [9.221, 3.021, 22.102], [4.087, 7.292, 19.385], [3.97, 1.61, 21.622], [5.726, 8.273, 22.094], [7.476, 2.716, 17.6], [3.975, 0.356, 23.204], [3.978, 9.389, 21.81], [10.231, 10.401, 19.304], [7.279, 1.69, 19.392], [0.473, 4.136, 21.812], [9.31, 4.138, 17.627], [8.144, 7.188, 14.521], [8.447, 9.172, 13.339], [0.652, 7.716, 15.324], [5.451, 0.676, 18.932], [3.003, 5.908, 14.399], [5.146, 10.475, 14.279], [5.402, 1.543, 13.074], [7.87, 5.19, 18.59], [7.179, 6.778, 19.533], [3.997, 7.337, 13.097], [6.0, 4.346, 17.935], [9.251, 9.448, 16.297], [7.335, 8.174, 11.785], [2.904, 5.998, 17.944], [7.113, 9.676, 14.85], [3.756, 6.663, 16.175], [0.301, 4.941, 13.083], [0.6, 6.935, 19.444], [2.846, 0.79, 18.363]]}, "structure_after_r2SCAN": {"cell_angstrom": [10.5, 10.5, 29.0], "elements": "O O O Si O Si O Si O O O Si Si O Si O Si O O Si O O O Si Si O O O Si Si O Si O Si O Si O Si O Si O O Si O Si O O O O Si O O O O O O O O O O Si O Si O Si O O O O O Si O O O O O Hf O Hf Hf Hf Hf O O O O Hf O O Hf O O Hf O O Hf O O Hf O O O Hf O O O O Hf O Hf Hf O O O Hf O Hf O Hf O Hf O O Hf O O O O O O O O O O Hf Hf O Hf O Hf O O Hf O In O In O O O Sc O O Sc Sc In O O O O In O Sc O", "tags": "00010110010111000001011011011100011010101001101101001010110000110101000111112111221121212222221222112111212122122211121211122221211211212212211211111111111111111111", "positions_angstrom": [[5.747, 2.725, 7.715], [1.735, 3.892, 5.746], [0.318, 4.396, 7.893], [6.054, 3.383, 9.197], [6.294, 5.914, 7.575], [3.496, 3.628, 10.579], [2.059, 3.857, 9.829], [0.259, 4.372, 6.265], [9.318, 0.576, 5.484], [0.158, 8.56, 17.592], [5.131, 6.697, 5.479], [0.81, 9.064, 11.981], [0.901, 4.872, 9.314], [8.411, 5.575, 12.254], [8.843, 1.992, 6.145], [10.344, 5.91, 5.862], [7.461, 5.685, 8.677], [9.013, 8.357, 6.124], [1.593, 8.544, 7.848], [6.012, 9.24, 11.216], [6.5, 4.325, 5.524], [5.604, 8.658, 9.787], [2.182, 8.473, 12.553], [5.953, 2.95, 6.126], [1.61, 7.972, 9.365], [4.91, 9.202, 12.379], [3.918, 0.04, 8.711], [10.161, 4.922, 10.364], [0.186, 9.215, 16.078], [4.226, 8.942, 9.014], [9.634, 3.344, 5.655], [9.035, 6.769, 6.326], [1.346, 0.962, 8.517], [9.693, 4.523, 11.842], [3.941, 2.06, 10.805], [6.416, 5.857, 5.945], [0.576, 8.659, 10.386], [2.049, 9.017, 6.366], [6.415, 2.641, 10.585], [10.226, 0.905, 8.548], [7.197, 6.388, 10.08], [4.352, 7.884, 7.818], [3.193, 3.701, 6.474], [1.491, 6.371, 9.255], [7.118, 6.558, 11.672], [0.735, 9.336, 5.508], [3.072, 8.342, 9.975], [5.69, 6.418, 12.35], [9.304, 1.963, 7.714], [5.445, 1.64, 11.417], [8.743, 6.346, 7.899], [9.842, 10.011, 7.821], [1.893, 3.968, 15.749], [4.4, 3.028, 5.561], [0.514, 0.194, 12.117], [3.531, 5.275, 6.955], [4.704, 4.242, 9.629], [3.271, 4.317, 12.04], [7.236, 1.981, 5.81], [2.794, 10.474, 6.473], [9.833, 9.723, 6.221], [7.792, 6.409, 5.371], [9.777, 1.246, 11.684], [8.514, 0.706, 12.509], [3.943, 6.858, 6.581], [9.736, 1.088, 10.069], [7.516, 4.09, 8.994], [10.064, 8.271, 12.747], [2.828, 7.73, 5.768], [3.059, 2.506, 7.596], [2.815, 0.906, 7.826], [6.219, 0.286, 10.923], [7.687, 0.524, 17.873], [3.363, 10.688, 15.268], [9.703, 2.91, 11.962], [5.551, 6.131, 16.147], [0.281, 5.976, 22.959], [0.287, 2.922, 17.461], [1.948, 4.448, 17.692], [9.884, 6.581, 14.262], [2.032, 8.641, 21.854], [7.28, 5.977, 22.959], [9.206, 2.019, 15.347], [8.977, 8.129, 19.673], [7.282, 7.229, 21.376], [5.622, 0.997, 16.014], [9.03, 8.64, 21.857], [5.65, 3.317, 19.75], [7.279, 4.505, 21.572], [5.528, 3.389, 21.861], [0.28, 9.755, 21.572], [9.029, 4.829, 23.386], [7.282, 0.724, 22.965], [7.278, 1.978, 21.384], [0.925, 10.617, 15.906], [0.28, 0.724, 22.966], [5.535, 10.077, 23.387], [2.03, 4.827, 23.389], [2.111, 4.316, 13.653], [7.228, 8.231, 17.468], [7.283, 9.758, 21.568], [4.01, 8.688, 17.405], [7.612, 0.947, 15.922], [9.007, 2.922, 19.629], [5.525, 2.021, 23.338], [4.762, 8.243, 14.718], [2.029, 7.269, 23.327], [0.26, 1.97, 19.272], [5.53, 7.272, 23.329], [3.779, 5.977, 22.957], [0.655, 2.05, 15.511], [3.777, 4.504, 21.569], [9.028, 10.076, 23.39], [9.032, 2.019, 23.338], [4.03, 10.678, 17.064], [5.531, 8.568, 19.787], [6.551, 7.79, 15.638], [2.028, 2.017, 23.34], [8.854, 9.401, 18.133], [5.528, 4.831, 23.383], [3.838, 2.333, 19.268], [1.959, 3.277, 19.667], [9.604, 5.322, 15.657], [2.028, 3.386, 21.864], [0.28, 7.228, 21.374], [3.781, 7.229, 21.374], [2.033, 10.075, 23.385], [3.885, 3.733, 17.806], [9.033, 7.27, 23.331], [5.185, 6.113, 19.086], [2.049, 8.262, 19.77], [0.28, 1.977, 21.382], [0.293, 5.423, 18.481], [1.336, 2.514, 13.743], [9.028, 3.389, 21.863], [3.893, 7.601, 19.178], [3.777, 1.978, 21.382], [5.533, 8.641, 21.855], [7.264, 3.034, 17.364], [3.782, 0.724, 22.965], [3.785, 9.757, 21.571], [10.006, 10.754, 19.067], [7.086, 2.018, 19.132], [0.28, 4.504, 21.572], [9.123, 4.423, 17.466], [8.063, 7.394, 14.415], [8.401, 9.354, 13.28], [0.543, 7.94, 15.174], [5.252, 1.017, 18.72], [2.902, 6.139, 14.225], [4.928, 10.533, 14.139], [5.33, 1.615, 13.003], [7.67, 5.525, 18.342], [6.99, 7.117, 19.3], [3.919, 7.481, 12.897], [5.805, 4.688, 17.689], [9.089, 9.712, 16.026], [7.329, 8.3, 11.715], [2.7, 6.32, 17.745], [6.934, 9.86, 14.675], [3.535, 7.04, 15.978], [0.301, 5.118, 12.966], [0.408, 7.266, 19.23], [2.622, 1.151, 18.162]]}, "run_times": ["melt and quench of 2 cells with the learned potential PET-MAD, 64 runs (164 atoms): 2,557 to 7,213 s each on 4 vCPUs (AMD EPYC, Intel Xeon).", "r²SCAN relaxation, 128 runs (164 atoms): 101 to 719 s each on 16 vCPUs (AMD EPYC, Intel Xeon).", "HSE06 single point, 4 runs (164 atoms): 594 to 761 s each on 16 vCPUs (AMD EPYC, Intel Xeon)."]}